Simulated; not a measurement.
{"formula": "Ba3ZnAl4", "space_group": "Pmmn", "property": "surface energy and work function", "of": {"face": "(0 0 1)", "termination": "Ba, with ZnAl2 at 1.33 Å beneath it as cut"}, "method": {"name": "r²SCAN on a slab", "program": "dft", "known_error": "In our r²SCAN tests, work functions were 0.2 eV too low on average and up to 0.7 (37 faces of 16 crystals), and five elements' mean surface energies within 21% of measurement; compounds' are untested."}, "notes": ["The surface stress is rough: in our test on one face of a metal, it went from 0.8 to 1.9 N/m with the mesh and the thickness.", "The cut isn't flat, but goes round some atoms.", "The cut breaks 9.9 Ba–Al (3.50 to 3.62 Å), 5.0 Ba–Zn (3.25 Å) and 5.0 Zn–Al (2.68 Å) bonds per nm², for the two new faces together.", "The slab is bare and stoichiometric. A learned potential (PET-OMat) chose its cut and starting positions, from which r²SCAN relaxed it. A reconstruction may have been missed, and no other thickness was tried."], "caution": "Some of these results are doubtful; see the notes after them.", "values": {"surface_energy_J_per_m2": 0.7, "work_function_eV": 2.35, "tensile_surface_stress_averaged_over_directions_N_per_m": 0.0, "outer_atoms_move_out_from_slab_middle_A": {"Ba": 0.02}}, "structure": {"origin_choice": 2, "cell": {"a": 6.22, "b": 12.941, "c": 6.259}, "sites": [["Ba", "2a", 0.25, 0.25, 0.0268], ["Ba", "4e", 0.25, 0.5034, 0.6904], ["Zn", "2b", 0.25, 0.75, 0.8213], ["Al", "4e", 0.25, 0.6439, 0.1898], ["Al", "4f", 0.5094, 0.25, 0.5237]], "relaxed_in": "r²SCAN", "starting_structure": "a calculated one from the Alexandria database", "slab": {"atoms": 32, "thickness_A": 12.5, "surface_cell": {"a": 6.22, "b": 12.94, "gamma": 90.0}}}, "ground_state": {"method": "r²SCAN", "program": "dft", "energy_above_hull_meV_per_atom": 18, "magnetic_order": "none"}, "notes_on_the_results": {"notes": ["Those differ slightly, which adds to the error of any difference between the runs, and can by itself fail a check.", "Another cut of this face, which the learned potential puts about as low or lower, wasn't calculated to the end or failed a check."]}, "run_times": {"this_property": ["The learned potential PET-OMat, first guess at the structure, which DFT may not use (16 atoms): 18 s on 4 vCPUs (Intel Xeon).", "The learned potential PET-OMat, screening and relaxations of candidate slabs, 3 runs (at most 112 atoms): from 54 s (1 face) to 6.8 min (13 faces) on 16 vCPUs, summing to 9.3 min.", "r²SCAN relaxation in a fixed cell (16 atoms, 36 k-points, cell with vacuum, 5 steps): 68 s on 4 vCPUs (Intel Xeon 6975P-C).", "r²SCAN relaxation in a fixed cell, 3 runs (32 atoms, 18 k-points, cell with vacuum): from 51 s (7 steps) to 63 s (6 steps) on 16 vCPUs (Intel Xeon), summing to 2.9 min.", "r²SCAN single point (16 atoms, 81 k-points, cell with vacuum): 2.1 min on 4 vCPUs (Intel Xeon Platinum 8488C).", "r²SCAN single point, 2 runs (16 atoms): 66 s (495 k-points) and 2.0 min (486 k-points) on 4 vCPUs (Intel Xeon).", "r²SCAN single point, 4 runs: from 19 s to 50 s (both of those: 32 atoms, 45 k-points, cell with vacuum) on 16 vCPUs, summing to 2.3 min.", "Together these used 4.3 vCPU-hours.", "These runs were for 4 cuts of its faces together."]}}